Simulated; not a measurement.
{"material": "P6₃/mmc La(0001) on Pnnm CrB₄(001)", "family": "joints between two conductors", "design": {"substrate": "CrB4", "film": "La", "fit": 1}, "method": "One abrupt interface between two stoichiometric slabs in vacuum, at 0 K, with the film strained to the substrate. Indices are on the axes of each space group's standard setting. Each crystal was relaxed beforehand in r²SCAN+rVV10 in VASP. The learned potential PET-MAD ranked its faces and endings, and with D3 chose the arrangement, and but for magnetic metals and some other magnets set the film's thinning and inner displacements and each slab's far face, which DFT holds as they are. r²SCAN+rVV10 in our DFT code (PAW, 480 eV, dipole correction) relaxed up to 6 Å on each side of the interface, and the same atoms of each slab alone, for up to three pairs of endings. The values are those of the pair with the highest work of separation less the cost of its two cuts, which is the potential's less what the bare slabs gain in DFT.", "check_against_measurements": {"summary": "The works were compared with published values for 30 pairs. The 6 pairs of solid elements, whose values rest on estimated surface energies, were 0.27 J/m² off (root mean square), but the 24 of a metal on a carbide, nitride or boride, mostly measured as liquid drops and then raised by 28% (the median by which the solid metals' calculated surface energies exceed their liquids' measured surface tensions), were 1.3 J/m² too high on average, and their differences hardly beat predicting none (1.15 against 1.26 J/m²). The work functions of 41 faces, nearly all of elements, were 0.31 eV off, and 0.11 eV too low on average. Works between other compounds, and the distance, are unchecked. About a fifth of the library was added after this comparison: most of its magnets, ordered alloys and semimetals, every crystal of over 24 atoms, and those with Pr, Nd or a noble gas.", "properties": {"work of separation": {"bar": "missed, with an error in a change of 1.18 J/m², against a bar of 0.45 and 1.44 for predicting no change", "least_change_taken_as_resolved": "1.45 J/m²"}, "contact potential": {"bar": "missed, with an error in a change of 0.41 eV, against a bar of 0.30 and 0.82 for predicting no change", "least_change_taken_as_resolved": "0.45 eV"}}}, "warnings": ["Nothing tests how far the two crystals would react in time, or whether this interface could be grown. Other faces, endings or oxygen contents can give very different values."], "caution": "Some of these results are doubtful; see the notes after them.", "substrate": {"formula": "CrB4", "space_group": "Pnnm", "lattice_lengths_A": [4.706, 5.452, 2.845], "face": "(001)", "cells_in_the_ending": 1, "outer_planes_before_relaxing": "CrB₄, CrB₄ at 1.4 Å, CrB₄ at 2.8 Å", "on_the_relaxed_bare_face": "each element's outermost atom lies at a depth of 0.0 Å for B and 0.1 Å for Cr", "bare_work_function_eV": 4.82}, "film": {"formula": "La", "space_group": "P6_3/mmc", "lattice_lengths_A": [3.75, 3.75, 11.956], "face": "(0001)", "cells_in_the_ending": 1, "outer_planes_before_relaxing": "La, La at 3.0 Å", "note": "The lattice lengths are the unstrained crystal's, and the bare levels the strained film's.", "bare_work_function_eV": 3.4}, "fit": "9 cells of La(0001) on 4 of CrB₄(001), with [2-1-10] along [210], in 102.6 Å² and 176 atoms; the film is strained by −3.1% and −3.4% in the plane and +4.8% along its normal", "values": {"work_of_separation_J_per_m2": 3.43, "shortest_distance_across_A": 2.53, "contact_potential_eV": -1.42}, "standard_errors": {}, "definitions": {"work_of_separation_J_per_m2": "The energy to part the interface into two relaxed slabs, with the film still strained.", "shortest_distance_across_A": "The shortest distance between an atom of the substrate and one of the film.", "contact_potential_eV": "The film's work function less the substrate's, on the bare faces that join."}, "search": ["the learned potential PET-MAD, with D3's dispersion, relaxed 32 placings, and has a work of separation of 3.41 J/m² for this one", "CrB₄ ends, before relaxing and in one cell of its face, in CrB₄, CrB₄ at 1.4 Å, CrB₄ at 2.8 Å", "La ends, before relaxing and in one cell of its face, in La, La at 3.0 Å"], "other_endings": [], "bonding": "shortest distance across 2.53 Å (La–B, the film's atom first); contacts within 1.17 times their covalent radii and 0.7 Å of both atoms' shortest: La–B 39.0 per nm² at 2.53–3.32 Å, La–Cr 7.8 per nm² at 2.79–3.44 Å", "structure": {"cell_A": [[9.412, 5.452, 0.0], [-9.412, 5.452, 0.0], [0.0, 0.0, 33.6]], "symbols": "Cr B B B B Cr B B B B Cr B B B B Cr B B B B Cr B B B B Cr B B B B Cr B B B B Cr B B B B Cr B B B B Cr B B B B Cr B B B B Cr B B B B Cr B B B B Cr B B B B Cr B B B B Cr B B B B Cr B B B B Cr B B B B Cr B B B B Cr B B B B Cr B B B B Cr B B B B Cr B B B B Cr B B B B Cr B B B B Cr B B B B Cr B B B B Cr B B B B La La La La La La La La La La La La La La La La La La La La La La La La La La La La La La La La La La La La", "substrate_atoms": 140, "positions_from_the_learned_potential_A": [[-4.7, 5.45, 7.09], [-0.65, 8.82, 7.15], [-4.05, 7.54, 7.14], [-0.99, 7.2, 7.07], [5.71, 3.7, 7.06], [-2.35, 8.18, 8.4], [6.33, 4.74, 8.32], [-1.62, 6.16, 8.31], [-3.42, 6.43, 8.34], [-1.28, 9.92, 8.34], [-4.7, 5.45, 9.8], [-0.76, 8.88, 9.79], [-3.95, 7.47, 9.79], [-1.08, 7.19, 9.79], [5.78, 3.72, 9.79], [-2.35, 8.18, 11.2], [6.29, 4.73, 11.2], [-1.59, 6.17, 11.2], [-3.41, 6.43, 11.2], [-1.29, 9.92, 11.2], [-4.71, 5.45, 12.61], [-0.82, 8.93, 12.61], [-3.9, 7.42, 12.62], [-1.03, 7.21, 12.61], [5.76, 3.7, 12.61], [-2.35, 8.18, 13.99], [6.21, 4.67, 14.07], [-1.46, 6.28, 14.11], [-3.34, 6.37, 14.1], [-1.36, 9.98, 14.05], [-4.71, 5.44, 15.45], [-1.07, 9.08, 15.55], [-4.05, 7.52, 15.26], [-0.69, 7.46, 15.27], [5.82, 3.68, 15.55], [-9.41, 5.45, 7.09], [4.06, 3.37, 7.15], [0.65, 2.09, 7.14], [-5.7, 7.2, 7.07], [1.0, 3.7, 7.06], [2.35, 2.73, 8.4], [1.62, 4.74, 8.32], [-6.33, 6.16, 8.31], [1.28, 0.98, 8.34], [3.42, 4.47, 8.34], [0.0, 0.0, 9.8], [3.95, 3.43, 9.79], [0.76, 2.02, 9.79], [-5.78, 7.19, 9.79], [1.08, 3.72, 9.79], [2.35, 2.73, 11.2], [1.59, 4.73, 11.2], [-6.29, 6.17, 11.2], [1.29, 0.98, 11.2], [3.41, 4.47, 11.2], [9.4, 5.45, 12.6], [3.91, 3.48, 12.61], [0.79, 1.97, 12.61], [-5.74, 7.22, 12.6], [1.04, 3.69, 12.6], [2.36, 2.73, 13.95], [1.53, 4.65, 14.06], [-6.23, 6.26, 14.06], [1.32, 0.92, 14.07], [3.4, 4.53, 14.08], [9.36, 5.45, 15.42], [4.01, 3.44, 15.31], [0.69, 2.02, 15.29], [-5.73, 7.25, 15.39], [1.03, 3.66, 15.4], [0.0, 5.45, 7.09], [-5.36, 3.37, 7.15], [0.65, 7.54, 7.14], [3.71, 7.2, 7.07], [1.0, 9.16, 7.06], [2.35, 8.18, 8.4], [-7.79, 4.74, 8.32], [3.08, 6.16, 8.31], [1.28, 6.43, 8.34], [-5.99, 4.47, 8.34], [0.0, 5.45, 9.8], [-5.46, 3.43, 9.79], [0.76, 7.47, 9.79], [3.63, 7.19, 9.79], [1.08, 9.17, 9.79], [2.35, 8.18, 11.2], [-7.83, 4.73, 11.2], [3.12, 6.17, 11.2], [1.29, 6.43, 11.2], [-6.0, 4.47, 11.2], [0.01, 5.45, 12.61], [-5.52, 3.48, 12.61], [0.81, 7.42, 12.61], [3.67, 7.22, 12.6], [1.03, 9.14, 12.6], [2.36, 8.18, 13.96], [1.42, 10.08, 14.09], [3.28, 6.27, 14.09], [1.4, 6.35, 14.05], [-6.11, 4.55, 14.05], [0.01, 5.46, 15.45], [-5.71, 3.6, 15.42], [1.01, 7.29, 15.43], [3.9, 7.38, 15.35], [0.78, 8.96, 15.34], [4.71, 5.45, 7.09], [-0.65, 3.37, 7.15], [5.36, 7.54, 7.14], [-0.99, 1.75, 7.07], [-3.71, 3.7, 7.06], [-2.35, 2.73, 8.4], [-3.08, 4.74, 8.32], [7.79, 6.16, 8.31], [5.99, 6.43, 8.34], [-1.28, 4.47, 8.34], [4.71, 5.45, 9.8], [-0.76, 3.43, 9.79], [5.46, 7.47, 9.79], [-1.08, 1.73, 9.79], [-3.63, 3.72, 9.79], [-2.35, 2.73, 11.2], [-3.12, 4.73, 11.2], [7.83, 6.17, 11.2], [6.0, 6.43, 11.2], [-1.29, 4.47, 11.2], [4.72, 5.45, 12.6], [-0.81, 3.48, 12.62], [5.52, 7.43, 12.61], [-1.05, 1.76, 12.61], [-3.67, 3.69, 12.62], [-2.36, 2.73, 14.0], [-3.25, 4.63, 14.11], [7.89, 6.24, 14.07], [6.04, 6.38, 14.06], [-1.36, 4.54, 14.1], [4.75, 5.45, 15.45], [-0.66, 3.39, 15.27], [5.75, 7.28, 15.56], [-1.1, 1.78, 15.55], [-3.99, 3.47, 15.29], [4.29, 8.31, 26.54], [2.2, 8.31, 23.6], [2.15, 6.55, 20.79], [0.3, 8.21, 17.92], [-1.99, 4.67, 26.54], [-4.08, 4.67, 23.6], [-3.64, 2.75, 20.84], [-7.15, 5.51, 17.1], [1.15, 6.49, 26.54], [-0.94, 6.49, 23.6], [-0.67, 5.08, 20.45], [-2.33, 6.9, 17.14], [7.43, 6.49, 26.54], [5.34, 6.49, 23.6], [5.12, 5.04, 20.48], [4.33, 8.19, 17.9], [1.15, 2.86, 26.54], [-0.94, 2.86, 23.6], [-0.69, 0.76, 20.3], [-2.35, 3.88, 17.24], [4.29, 4.67, 26.54], [2.2, 4.67, 23.6], [2.33, 2.85, 20.73], [2.42, 5.39, 17.14], [1.15, 10.12, 26.54], [-0.94, 10.12, 23.6], [-1.36, 8.39, 20.85], [7.05, 5.45, 17.52], [-5.12, 6.49, 26.54], [-7.21, 6.49, 23.6], [-7.16, 4.78, 20.65], [0.35, 2.75, 17.91], [-1.99, 8.31, 26.54], [-4.08, 8.31, 23.6], [-4.13, 5.96, 20.45], [4.42, 2.64, 17.91]], "relaxed_positions_A": [[-4.7, 5.45, 7.09], [-0.65, 8.82, 7.15], [-4.05, 7.54, 7.14], [-0.99, 7.2, 7.07], [5.71, 3.7, 7.06], [-2.35, 8.18, 8.4], [6.33, 4.74, 8.32], [-1.62, 6.16, 8.31], [-3.42, 6.43, 8.34], [-1.28, 9.92, 8.34], [-4.7, 5.45, 9.8], [-0.76, 8.88, 9.79], [-3.95, 7.47, 9.79], [-1.08, 7.19, 9.79], [5.78, 3.72, 9.79], [-2.35, 8.18, 11.2], [6.29, 4.73, 11.2], [-1.59, 6.17, 11.2], [-3.41, 6.43, 11.2], [-1.29, 9.92, 11.2], [-4.71, 5.45, 12.61], [-0.78, 8.91, 12.62], [-3.95, 7.47, 12.6], [-1.06, 7.2, 12.62], [5.78, 3.72, 12.62], [-2.36, 8.17, 14.01], [6.29, 4.73, 14.11], [-1.62, 6.15, 14.03], [-3.42, 6.44, 14.02], [-1.3, 9.93, 14.08], [-4.65, 5.49, 15.38], [-0.76, 8.88, 15.43], [-4.06, 7.53, 15.28], [-0.95, 7.22, 15.24], [5.72, 3.68, 15.51], [-9.41, 5.45, 7.09], [4.06, 3.37, 7.15], [0.65, 2.09, 7.14], [-5.7, 7.2, 7.07], [1.0, 3.7, 7.06], [2.35, 2.73, 8.4], [1.62, 4.74, 8.32], [-6.33, 6.16, 8.31], [1.28, 0.98, 8.34], [3.42, 4.47, 8.34], [0.0, 0.0, 9.8], [3.95, 3.43, 9.79], [0.76, 2.02, 9.79], [-5.78, 7.19, 9.79], [1.08, 3.72, 9.79], [2.35, 2.73, 11.2], [1.59, 4.73, 11.2], [-6.29, 6.17, 11.2], [1.29, 0.98, 11.2], [3.41, 4.47, 11.2], [9.41, 5.45, 12.61], [3.94, 3.45, 12.61], [0.77, 2.01, 12.6], [-5.78, 7.19, 12.61], [1.07, 3.72, 12.61], [2.35, 2.73, 14.0], [1.58, 4.74, 14.08], [-6.29, 6.17, 14.09], [1.31, 0.96, 14.03], [3.4, 4.48, 14.05], [9.43, 5.46, 15.38], [3.98, 3.42, 15.31], [0.7, 2.05, 15.24], [-5.75, 7.22, 15.47], [1.03, 3.68, 15.42], [0.0, 5.45, 7.09], [-5.36, 3.37, 7.15], [0.65, 7.54, 7.14], [3.71, 7.2, 7.07], [1.0, 9.16, 7.06], [2.35, 8.18, 8.4], [-7.79, 4.74, 8.32], [3.08, 6.16, 8.31], [1.28, 6.43, 8.34], [-5.99, 4.47, 8.34], [0.0, 5.45, 9.8], [-5.46, 3.43, 9.79], [0.76, 7.47, 9.79], [3.63, 7.19, 9.79], [1.08, 9.17, 9.79], [2.35, 8.18, 11.2], [-7.83, 4.73, 11.2], [3.12, 6.17, 11.2], [1.29, 6.43, 11.2], [-6.0, 4.47, 11.2], [0.01, 5.45, 12.6], [-5.49, 3.45, 12.62], [0.78, 7.45, 12.62], [3.64, 7.19, 12.63], [1.07, 9.16, 12.63], [2.36, 8.18, 14.05], [1.6, 10.18, 14.1], [3.12, 6.17, 14.09], [1.29, 6.43, 14.08], [-5.99, 4.47, 14.08], [-0.06, 5.41, 15.37], [-5.4, 3.38, 15.39], [0.71, 7.52, 15.38], [3.72, 7.19, 15.44], [1.0, 9.16, 15.44], [4.71, 5.45, 7.09], [-0.65, 3.37, 7.15], [5.36, 7.54, 7.14], [-0.99, 1.75, 7.07], [-3.71, 3.7, 7.06], [-2.35, 2.73, 8.4], [-3.08, 4.74, 8.32], [7.79, 6.16, 8.31], [5.99, 6.43, 8.34], [-1.28, 4.47, 8.34], [4.71, 5.45, 9.8], [-0.76, 3.43, 9.79], [5.46, 7.47, 9.79], [-1.08, 1.73, 9.79], [-3.63, 3.72, 9.79], [-2.35, 2.73, 11.2], [-3.12, 4.73, 11.2], [7.83, 6.17, 11.2], [6.0, 6.43, 11.2], [-1.29, 4.47, 11.2], [4.71, 5.45, 12.61], [-0.76, 3.44, 12.6], [5.48, 7.45, 12.62], [-1.07, 1.73, 12.62], [-3.65, 3.71, 12.61], [-2.35, 2.73, 14.0], [-3.08, 4.76, 14.03], [7.82, 6.17, 14.11], [6.01, 6.43, 14.08], [-1.29, 4.47, 14.02], [4.69, 5.43, 15.39], [-0.66, 3.38, 15.27], [5.48, 7.48, 15.43], [-1.01, 1.77, 15.5], [-3.75, 3.69, 15.24], [3.39, 8.34, 26.78], [1.3, 8.34, 23.85], [2.26, 6.58, 20.87], [0.25, 8.78, 18.07], [-2.89, 4.71, 26.78], [-4.98, 4.71, 23.85], [-3.92, 2.96, 20.99], [-6.73, 5.15, 17.2], [0.25, 6.53, 26.78], [-1.84, 6.53, 23.85], [-0.78, 4.88, 20.75], [-2.4, 6.97, 17.29], [6.52, 6.53, 26.78], [4.43, 6.53, 23.85], [5.36, 4.78, 20.86], [4.47, 7.47, 18.08], [0.25, 2.89, 26.78], [-1.84, 2.89, 23.85], [-1.0, 1.02, 20.84], [-2.31, 3.88, 17.32], [3.39, 4.71, 26.78], [1.3, 4.71, 23.85], [2.09, 2.9, 20.98], [2.1, 5.66, 17.15], [0.25, 10.16, 26.78], [-1.84, 10.16, 23.85], [-1.19, 8.37, 20.99], [7.09, 5.45, 17.24], [-6.03, 6.53, 26.78], [-8.11, 6.53, 23.85], [-7.19, 4.76, 20.92], [0.58, 2.35, 17.86], [-2.89, 8.34, 26.78], [-4.98, 8.34, 23.85], [-4.05, 6.36, 20.82], [4.26, 3.07, 17.96]], "largest_force_eV_per_A": 0.058}, "notes_on_the_results": {"warnings": ["The joined cell has rearranged, moving an atom of La in La by 1.8 Å, and another search could end elsewhere.", "In the joined cell, through much of the slab of La, some distances between neighbours have changed by about 0.3 Å beyond any strain, so it may no longer have the structure that is named."]}, "run_times": ["structure search with the learned potential PET-MAD and D3 (176 atoms): 786 s on 16 vCPUs (AMD EPYC).", "r²SCAN+rVV10 relaxation of a slab in our DFT code, 3 runs (140 to 176 atoms): 98 to 1,444 s each on 16 vCPUs (Intel Xeon).", "r²SCAN+rVV10 single point of a slab in our DFT code, 2 runs (140 to 176 atoms): 99 to 363 s each on 16 vCPUs (Intel Xeon).", "r²SCAN+rVV10 relaxation of a slab in our DFT code (36 atoms): 497 s on 16 vCPUs (Intel Xeon).", "r²SCAN+rVV10 single point of a slab in our DFT code (36 atoms): 331 s on 16 vCPUs (Intel Xeon)."]}